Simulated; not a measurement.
{"formula": "C7H8N4", "space_group": "P2_12_12", "property": "effective masses", "method": {"name": "r²SCAN+rVV10 without spin–orbit coupling or phonons, as the bare bands' conductivity masses, averaged over each edge's carriers at 300 K", "program": "The DFT code and BoltzTraP2 26.3.1"}, "notes": ["A carrier's mass is the harmonic mean over directions.", "The distance to the next band is the least at one k-point, among the states within 0.1 eV of the edge.", "Coordinates of k are in the reciprocal axes of the conventional cell.", "The remaining notes are on the crystal's structure and ground state.", "In a crystal of molecules, the gap in r²SCAN+rVV10 was typically 35 to 45% narrower than by G₀W₀ in our tests."], "caution": "Some of these results are doubtful; see the notes after them.", "structure": {"cell": {"a": 7.872, "b": 10.453, "c": 4.107}, "sites": [["C", "2a", 0, 0, 0.1257], ["C", "4c", 0.125, 0.1961, 0.8723], ["C", "4c", 0.1644, 0.6164, 0.3879], ["C", "4c", 0.2576, 0.0156, 0.7636], ["H", "4c", 0.0317, 0.2588, 0.9808], ["H", "4c", 0.0664, 0.9299, 0.2754], ["H", "4c", 0.0536, 0.6146, 0.5426], ["H", "4c", 0.2202, 0.4139, 0.2393], ["N", "4c", 0.1227, 0.0681, 0.9283], ["N", "4c", 0.2524, 0.2291, 0.682]], "relaxed_in": "r²SCAN+rVV10", "starting_structure": "a measured one from the Crystallography Open Database"}, "values": {"electron_mass_mₑ": 1.9, "electron_masses_by_direction_mₑ": {"along a": 1.6, "along b": 1.9, "along c": 2.4}, "electron_density_of_states_mass_mₑ": 1.8, "effective_density_of_conduction_states_at_300_K_per_cm3": 6e+19, "conduction_bottom_at": "Γ", "distance_to_the_next_conduction_band_eV": 0.16, "hole_mass_mₑ": 7.5, "hole_masses_by_direction_mₑ": {"along a": 4.5, "along c": 6.3, "along b": 48}, "hole_density_of_states_mass_mₑ": 10, "effective_density_of_valence_states_at_300_K_per_cm3": 8e+20, "valence_top_at": "zone-boundary point k = (0.5, 0, 0)", "distance_to_the_next_valence_band_eV": 0.0}, "ground_state": {"method": "r²SCAN+rVV10", "program": "dft", "energy_above_hull_meV_per_atom": 214, "magnetic_order": "none"}, "notes_on_the_results": {"notes": ["Two bands meet at the valence top, to within 5 meV.", "The remaining notes are on the crystal's structure and ground state.", "Its volume ends 9% smaller than in the measured structure from which it began. The calculation leaves out thermal and zero-point expansion."], "on_the_method": {"known_error": "We have no test on crystals of molecules or on bands as narrow as its holes', whose masses depend strongly on the functional, and whose real carriers often hop as small polarons."}}, "run_times": {"this_property": ["r²SCAN+rVV10 single point with band energies, 6 runs (38 atoms, 36 k-points): from 8 s (bands at 4 k-points) to 33 s (bands at 320 k-points) on 16 vCPUs (AMD EPYC), summing to 2.1 min.", "r²SCAN+rVV10 single point with band energies (38 atoms, 36 k-points, bands at 1 k-point): 15 s on 4 vCPUs (AMD EPYC).", "BoltzTraP2, band interpolation and Boltzmann transport (38 atoms, 8 bands, 266 irreducible k-points): 10 s on 4 vCPUs (AMD EPYC).", "Together these used 35 vCPU-minutes."]}}